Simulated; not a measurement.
{"formula": "Ti2W", "space_group": "I4/mmm", "property": "magnetic ground state among collinear orders", "method": {"name": "r²SCAN", "program": "dft", "known_error": "On metals with no moment on V to Ni or in an f shell in our tests, it told rightly whether a magnet has a net moment or is an antiferromagnet in 4 of 7, gave moments to 7 of 18 that have no magnetic order, and made weak magnets' moments several times too large. Its competing phases and elements may have used any of our builds. Put on one zero, their energies agreed within 0.13 meV per atom in nine of ten, but about one magnetic run in fifty ended in another state."}, "notes": ["The moments are spins alone, and a site's is that within a sphere whose radius is about 0.4 of its atom's shortest bond.", "The values with spin–orbit coupling rest on a further run, with no atom moved and the spins started along c. All the others leave it out.", "The polarisation is averaged over about 0.1 eV."], "caution": "Some of these results are doubtful; see the notes after them.", "structure": {"cell": {"a": 3.219, "c": 9.639}, "sites": [["Ti", "4e", 0, 0, 0.3472], ["W", "2a", 0, 0, 0]], "relaxed_in": "r²SCAN", "starting_structure": "a calculated one from the Open Quantum Materials Database"}, "values": {"magnetic_order": "ferromagnetic", "kind_of_order_is_decided_in_this_method": true, "net_moment_μB_per_formula_unit": 1.06, "magnetisation_T": 0.25, "site_moments_μB": {"Ti": 0.4, "W": -0.12}, "spin_polarisation_at_fermi_level_percent": 20, "with_spin_orbit": {"sizes_of_spin_moments_μB": {"Ti": 0.4}, "net_spin_moment_μB_per_formula_unit": 1.05}, "without_it_on_the_same_k_points": {"sizes_of_spin_moments_μB": {"Ti": 0.4}, "net_spin_moment_μB_per_formula_unit": 1.04}, "list_of_orders": [{"order": "parallel spins", "energy_meV_per_magnetic_atom": 0}, {"order": "spins opposed in 1/5 of the Ti–Ti pairs at 2.94 Å", "energy_meV_per_magnetic_atom": 7.0}, {"order": "spins opposed in 3/5 of the Ti–Ti pairs at 2.94 Å", "energy_meV_per_magnetic_atom": 7.9}, {"order": "no moments", "energy_meV_per_magnetic_atom": 16.8}]}, "ground_state": {"method": "r²SCAN", "program": "dft", "energy_above_hull_meV_per_atom": 97}, "notes_on_the_results": {"notes": ["By their coarse meshes of k-points, the list's energies can be several meV off.", "Another structure of this formula, one from Alexandria in space group P-3m1, lies 51 meV per atom below the crystal.", "DFT often gives a metal weak moments that the real one lacks, so this one's may not be real.", "This is the lowest state found from 11 collinear starts. The list's distances and energies, per Ti, are from rougher runs with fewer k-points, on the structure relaxed from parallel spins. With the two compared states relaxed and with the full k-points, the best other state lies 7.7 meV per Ti higher."]}}